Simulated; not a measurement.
{"stack_from_the_bottom_up": "C54 TiSi2(001) | about 10 Å of melt-quenched TiN | C54 TiSi2(001)", "subject": "The electrical resistance and the adhesion of a thin melt-quenched film between two conductors, as at the floor of a via in a chip's wiring.", "series": ["Conductors on both sides of about 10 Å of melt-quenched TiN (what changes is the conductor)", "Films of melt-quenched TiN between two crystals of C54 TiSi2(001) (what changes is the film's thickness)", "Liners between two crystals of C54 TiSi2(001) (what changes is the liner, which is one sheet, a film of about 1 nm, or a few such films)"], "method": {"structure": "Plane-wave PAW r²SCAN in our DFT code, at 0 K, with a smooth cutoff centred on 510 eV and no spin–orbit coupling. The slab has 192 atoms and 79 Å², with vacuum beyond it and a dipole correction. Its crystals share one plane lattice, at which each bulk was relaxed along the normal. Each lead's outer planes keep that bulk's spacing, and the upper ones move as one block. The rest was relaxed with 12 k-points in the plane and 0.2 eV of Gaussian smearing, without spin.", "search": "The film's atoms were placed at random and heated to 4750 K between frozen leads, at a chosen density, on the learned potential PET-MAD-XS. It was cooled at once or within up to 7 ps (with every mass set to 40 u), and then briefly warmed to 700 K with the leads and its thickness free. Of 45 such quenches, PET-MAD picked the lowest that kept both leads whole and were nowhere much ordered, or else the least ordered. r²SCAN relaxed 3, which can order one further, and its lowest is given. So they're small samples of a very fast quench, chosen against order, and neither the film's lowest form nor a deposited film.", "resistance": "Landauer transmission at zero bias between two semi-infinite perfect crystals, from plane-wave PAW DFT in our DFT code, in r²SCAN, PBEsol and LAK (the meta-GGA of Lebeda, Aschebrock and Kümmel), all on one structure. The junction's potential comes from a slab of 324 atoms, with about 15 Å or more of each crystal, k-points that span 38 Å or more, a Gaussian smearing of 0.1 eV and no search for lower electronic states. Each crystal's potential comes from a bulk run of its own. The plane waves fade out smoothly around 510 eV in r²SCAN, 480 eV in PBEsol and 570 eV in LAK. The conductance per area, G, is averaged over the electrons' energies at 300 K, with the atoms at rest, and is summed over 74 inequivalent k-points in r²SCAN, on a fixed mesh of 12×12. With G₁ and G₂ the perfect crystals' ballistic conductances, the specific resistance is 1/G − (1/G₁ + 1/G₂)/2, a formula that takes the arriving electrons' directions to be randomised. 1 fΩ m² is 10⁻¹⁵ Ω m².", "adhesion": "The stack is parted at the weakest rigid cut that was found, which may run through the film, along one of its faces or just inside a lead. The rigid work of separation leaves each half's atoms as they were. The potentials ranked 80 partings, and r²SCAN their best 3. The relaxed work is the same cut's, and is lowered by any energy that the quenched film frees by rearranging, so that cut or another may relax to much less. The whole film is also parted rigidly from each lead, which strips off any of its light atoms that have bonded to that lead, and can leave one with no neighbour. Each half keeps the stack's plane lattice, and for the relaxed work was shaken and relaxed by r²SCAN, with no search for reconstructions. The energies are single points with 24 k-points and 0.15 eV of smearing, extrapolated to none, each with a search for lower electronic states, which tries other magnetic orders in r²SCAN only. PBEsol and RPBE use r²SCAN's structures, scaled evenly to their own mean volume of the two leads."}, "checks_and_errors": {"resistance": "This method missed its lab check. On sharp joins of 27 pairs of elemental metals, the main method differed from the resistances measured in cold, mostly sputtered multilayers by a factor of 1.8 on average, with 16 too high, and several off by over threefold. A magnet counted by a quarter of the sum of its two spins' resistances. Without the 4 pairs that mix most in those samples the mean factor was 1.6. Where two pairs' measurements differ by over 75%, it ordered them rightly 83% of the time. Through a layer of h-BN it was many orders of magnitude under the one measurement, whose transferred sheet may not have been in clean contact. We found no usable measurement for a conducting liner, a residue or a compound's join. As a second code, SIESTA with TBtrans repeated 88 of our smaller junctions in PBEsol, on the same structures and by the same formula. Of those, 53 had a liner or residue, and 81 were drawn at random. It gave no result on 2 more. It hadn't finished 2 more. Our DFT code's whole resistance differed from SIESTA's by a median 1.9%, and by at most 17%.", "adhesion": "Works of adhesion missed our lab check, on 12 similar pairs, nearly all with Cu. Clean cells at 0 K differed from the measurements, most of which were made hot, by 99% of their size on average (10 too high).", "our_tests_of_these_stacks": "In 12 stacks without a quenched film, longer leads with refined k-points moved the resistance by under 4%, but by 9% through graphene, and in eight denser k-points moved the work by under 1%. The other samples show how much the arrangement matters. No wider repeat or slower quench was tried.", "limits": "Each sample is one small periodic patch, whose atoms are at rest. Semilocal functionals can make an oxide or a nitride conduct too well."}, "layers_in_r²SCAN": {"lower TiSi2": {"crystal": "C54", "axes_of_its_indices_A": [4.8, 8.2, 8.5], "surface_cells": 4, "principal_strains_in_the_plane_percent": [0.0, 0.0], "strain_along_the_normal_percent": 0.0}, "TiN": {"atoms": {"Ti": 36, "N": 36}, "atoms_per_nm2": 91.6, "range_of_their_heights_A": 10.21}, "upper TiSi2": {"crystal": "C54", "axes_of_its_indices_A": [4.8, 8.2, 8.5], "surface_cells": 4, "principal_strains_in_the_plane_percent": [0.0, 0.0], "strain_along_the_normal_percent": 0.0, "least_angle_between_its_closest_rows_and_those_of_the_crystal_below_deg": 0}}, "resistance": {"by_method": {"r²SCAN": {"specific_resistance_fOhm_m2": 5.85, "conductance_per_fOhm_m2": 0.1298, "perfect_crystal's_ballistic_conductance_per_fOhm_m2": 0.539, "percent_of_channels_reflected": 75.9, "change_in_the_resistance_on_every_other_k_point_percent": -0.9}, "PBEsol": {"specific_resistance_fOhm_m2": 5.73, "conductance_per_fOhm_m2": 0.1318, "perfect_crystal's_ballistic_conductance_per_fOhm_m2": 0.537, "percent_of_channels_reflected": 75.5, "change_in_the_resistance_on_every_other_k_point_percent": 0.1}, "LAK": {"specific_resistance_fOhm_m2": 5.86, "conductance_per_fOhm_m2": 0.1297, "perfect_crystal's_ballistic_conductance_per_fOhm_m2": 0.542, "percent_of_channels_reflected": 76.1, "change_in_the_resistance_on_every_other_k_point_percent": -1.8}}, "range_across_methods_as_percent_of_their_mean": 2.4, "what_it_adds_to_a_via_of_10_by_10_nm_in_r²SCAN_ohm": 58.5}, "adhesion": {"the weakest cut": {"rigid_work_of_separation_J_m2": {"r²SCAN": 3.38, "PBEsol": 3.62, "RPBE": 2.78}, "relaxed_work_of_separation_J_m2": {"r²SCAN": 2.16, "PBEsol": 2.33, "RPBE": 1.57}, "where": "The cut parts the whole film cleanly from the lower lead.", "work_functions_of_the_relaxed_faces_in_r²SCAN_eV": {"lower half": 3.8, "upper half": 3.59}}, "lower TiSi2 | TiN": {"rigid_work_of_parting_the_whole_film_from_that_lead_J_m2": {"r²SCAN": 3.38, "PBEsol": 3.62, "RPBE": 2.78}}, "TiN | upper TiSi2": {"rigid_work_of_parting_the_whole_film_from_that_lead_J_m2": {"r²SCAN": 5.22, "PBEsol": 5.47, "RPBE": 4.44}}}, "other_samples": [{"r²SCAN_energy_over_the_given_form_J_m2": 0.122, "r²SCAN_specific_resistance_fOhm_m2": 5.22, "r²SCAN_rigid_work_of_separation_J_m2": 3.4, "r²SCAN_relaxed_work_of_separation_J_m2": 2.33, "notes": ["The film is disordered, apart from any layering.", "The cut parts the whole film cleanly from the upper lead.", "As the halves relaxed, 2 of the film's 72 atoms moved by over 0.5 Å, and the furthest went 1.5 Å."]}, {"r²SCAN_energy_over_the_given_form_J_m2": 0.452, "r²SCAN_specific_resistance_fOhm_m2": 5.48, "r²SCAN_rigid_work_of_separation_J_m2": 3.46, "r²SCAN_relaxed_work_of_separation_J_m2": 2.13, "notes": ["The film is disordered, apart from any layering.", "The cut parts the whole film cleanly from the lower lead.", "As the halves relaxed, 5 of the film's 72 atoms moved by over 0.5 Å, and the furthest went 1.1 Å.", "On parting, 1 Si of the leads moved by over 1 Å (up to 1.1), and the relaxed work includes whatever that rebuilding gains."]}], "with_copper_for_comparison": {"Cu(111) | about 10 Å of melt-quenched TiN | Cu(111)": {"specific_resistance_fOhm_m2": {"r²SCAN": 4.5, "PBEsol": 4.15, "LAK": 4.62}, "rigid_work_of_separation_J_m2": {"r²SCAN": 2.14, "PBEsol": 2.34, "RPBE": 1.53}, "notes": ["The cut parts the whole film cleanly from the lower lead."]}}, "bonds_and_charges_in_r²SCAN": {"TiN": {"its_atoms": {"N": {"atoms": 36, "mean_bader_charge_e": -1.77}, "Ti": {"atoms": 36, "mean_bader_charge_e": 1.65}}, "their_neighbours": {"N-N": {"shortest_A": 2.49}, "N-Si": {"shortest_A": 1.75, "within_2.18_A": {"for_each_atom": 0.2, "mean_A": 1.82}}, "N-Ti": {"shortest_A": 1.83, "within_2.59_A": {"for_each_atom": 4.9, "mean_A": 2.11}}, "Ti-N": {"shortest_A": 1.83, "within_2.59_A": {"for_each_atom": 4.6, "mean_A": 2.1}}, "Ti-Si": {"shortest_A": 2.44, "within_3.07_A": {"for_each_atom": 0.7, "mean_A": 2.69}}, "Ti-Ti": {"shortest_A": 2.47, "within_3.48_A": {"for_each_atom": 8.6, "mean_A": 3.01}}}, "the_leads'_atoms_that_it_touches_beyond_that_range": {"Si": {"atoms": 16, "mean_bader_charge_e": -0.44}, "Ti": {"atoms": 8, "mean_bader_charge_e": 1.36}}}, "the leads' deeper relaxed planes": {"lower TiSi2": {"Si": {"atoms": 16, "mean_bader_charge_e": -0.6}, "Ti": {"atoms": 8, "mean_bader_charge_e": 1.24}}, "upper TiSi2": {"Ti": {"atoms": 8, "mean_bader_charge_e": 1.24}, "Si": {"atoms": 16, "mean_bader_charge_e": -0.62}}}, "net_bader_charge_e_per_nm2": {"lower TiSi2": 0.9, "TiN": -5.3, "upper TiSi2": 4.4}}, "notes": ["The film is disordered, apart from any layering: in its most ordered slice of 16 heavy atoms, the strongest Bragg peak off the normal has 0.80 of a lattice's amplitude, against 0.70 for random places.", "Of its 36 N atoms, the lower lead bonds to 5 and the upper to 6.", "As the halves relaxed, 6 of the film's 72 atoms moved by over 0.5 Å, and the furthest went 1.4 Å.", "On parting, 2 Si of the leads moved by over 1 Å (up to 1.4), and the relaxed work includes whatever that rebuilding gains.", "r²SCAN found moments of up to 0.2 μB in the upper half and 0.6 μB in the rigid upper half, counting the slab's far faces.", "RPBE found moments of up to 0.4 μB in the rigid upper half, counting the slab's far faces."], "structure": {"about": "The relaxed slab. Its first 24 atoms and its next 24 are perfect crystal, which the lower and the upper lead continue.", "cell_A": [[9.515, 0.0, 0.0], [4.7148, 8.2647, 0.0], [0.0, 0.0, 43.0]], "atoms_A": [["Si", 9.516, 5.527, 8.63], ["Si", 2.401, 1.395, 8.63], ["Si", 4.759, 5.527, 8.63], ["Si", 7.159, 1.395, 8.63], ["Si", 9.471, 2.738, 8.63], ["Si", 7.071, 6.87, 8.63], ["Si", 4.714, 2.738, 8.63], ["Si", 11.829, 6.87, 8.63], ["Ti", 7.115, 4.132, 8.63], ["Ti", 0.0, 0.0, 8.63], ["Ti", 2.357, 4.132, 8.63], ["Ti", 4.757, 0.0, 8.63], ["Si", 10.65, 4.804, 6.5], ["Si", 3.535, 0.672, 6.5], ["Si", 5.892, 4.804, 6.5], ["Si", 8.292, 0.672, 6.5], ["Si", 8.338, 3.461, 6.5], ["Si", 5.937, 7.593, 6.5], ["Si", 3.58, 3.461, 6.5], ["Si", 10.695, 7.593, 6.5], ["Ti", 8.294, 6.199, 6.5], ["Ti", 1.179, 2.066, 6.5], ["Ti", 3.536, 6.199, 6.5], ["Ti", 5.936, 2.066, 6.5], ["Ti", 9.525, 6.767, 33.749], ["Ti", 2.411, 2.635, 33.749], ["Ti", 4.768, 6.767, 33.749], ["Ti", 7.168, 2.635, 33.749], ["Si", 9.569, 4.03, 33.749], ["Si", 7.169, 8.162, 33.749], ["Si", 4.812, 4.03, 33.749], ["Si", 11.927, 8.162, 33.749], ["Si", 11.882, 5.373, 33.749], ["Si", 4.767, 1.24, 33.749], ["Si", 7.124, 5.373, 33.749], ["Si", 9.524, 1.24, 33.749], ["Ti", 8.347, 4.701, 35.88], ["Ti", 1.232, 0.569, 35.88], ["Ti", 3.589, 4.701, 35.88], ["Ti", 5.989, 0.569, 35.88], ["Si", 10.703, 3.307, 35.88], ["Si", 8.303, 7.439, 35.88], ["Si", 5.945, 3.307, 35.88], ["Si", 13.06, 7.439, 35.88], ["Si", 10.748, 6.096, 35.88], ["Si", 3.633, 1.964, 35.88], ["Si", 5.991, 6.096, 35.88], ["Si", 8.391, 1.964, 35.88], ["Si", 3.529, 1.27, 16.046], ["Si", 10.711, 4.732, 14.786], ["Si", 8.419, 0.552, 14.957], ["Si", 5.898, 4.865, 15.162], ["Si", 6.063, 7.65, 15.044], ["Si", 8.16, 3.607, 15.083], ["Si", 9.5, 8.254, 14.433], ["Si", 3.678, 3.496, 15.078], ["Ti", 10.629, 2.113, 15.215], ["Ti", 8.438, 6.122, 15.076], ["Ti", 6.032, 2.079, 15.146], ["Ti", 3.552, 6.087, 15.126], ["Si", 10.715, 3.364, 12.876], ["Si", 8.159, 7.409, 12.786], ["Si", 5.963, 3.499, 12.928], ["Si", 13.026, 7.514, 12.922], ["Si", 1.165, 0.687, 12.98], ["Si", 8.273, 4.788, 12.88], ["Si", 6.095, 0.869, 12.801], ["Si", 3.499, 4.759, 12.91], ["Ti", 8.344, 2.095, 12.951], ["Ti", 5.877, 6.169, 12.946], ["Ti", 3.573, 2.007, 12.995], ["Ti", 10.662, 6.249, 12.883], ["Si", 2.357, 2.718, 10.789], ["Si", 9.457, 6.88, 10.757], ["Si", 7.078, 2.746, 10.787], ["Si", 4.685, 6.856, 10.78], ["Si", 9.542, 1.402, 10.786], ["Si", 7.125, 5.527, 10.773], ["Si", 4.766, 1.395, 10.789], ["Si", 11.904, 5.524, 10.787], ["Ti", 9.499, 4.128, 10.767], ["Ti", 2.352, 0.018, 10.768], ["Ti", 4.741, 4.129, 10.767], ["Ti", 7.151, -0.008, 10.759], ["Ti", 1.246, 0.539, 27.334], ["Ti", 8.267, 4.74, 27.174], ["Ti", 5.984, 0.538, 27.253], ["Ti", 3.612, 4.602, 27.094], ["Si", 8.27, 7.391, 27.461], ["Si", 10.664, 3.294, 27.3], ["Si", 12.97, 7.538, 27.477], ["Si", 5.954, 3.336, 27.432], ["Si", 3.857, 1.84, 27.239], ["Si", 10.908, 6.113, 26.846], ["Si", 8.058, 2.048, 27.417], ["Si", 5.904, 5.971, 27.456], ["Ti", 3.62, 0.582, 29.463], ["Ti", 10.725, 4.722, 29.332], ["Ti", 8.38, 0.611, 29.528], ["Ti", 5.95, 4.694, 29.573], ["Si", 8.372, 6.062, 29.46], ["Si", 1.231, 1.991, 29.453], ["Si", 3.622, 6.058, 29.456], ["Si", 6.038, 1.953, 29.494], ["Si", 10.671, 7.414, 29.448], ["Si", 3.554, 3.312, 29.409], ["Si", 5.931, 7.433, 29.506], ["Si", 8.319, 3.36, 29.474], ["Ti", 7.154, 6.756, 31.612], ["Ti", 9.543, 2.635, 31.601], ["Ti", 11.897, 6.768, 31.598], ["Ti", 4.772, 2.642, 31.592], ["Si", 9.515, 5.352, 31.581], ["Si", 2.375, 1.243, 31.598], ["Si", 4.702, 5.384, 31.626], ["Si", 7.132, 1.237, 31.63], ["Si", 9.566, 8.156, 31.583], ["Si", 2.427, 4.033, 31.547], ["Si", 4.805, 8.157, 31.62], ["Si", 7.21, 4.026, 31.633], ["N", 5.688, 7.388, 21.498], ["Ti", 4.215, 0.07, 22.286], ["N", 8.163, 1.8, 21.188], ["N", 7.316, 2.698, 24.268], ["Ti", 7.169, 5.959, 22.451], ["N", 7.171, 6.009, 18.955], ["N", 10.71, 2.46, 20.449], ["Ti", 7.377, 4.785, 17.341], ["Ti", 7.27, 0.145, 22.421], ["N", 10.487, 5.252, 19.659], ["Ti", 8.775, 1.216, 24.985], ["N", 5.803, 1.404, 22.194], ["Ti", 6.13, 4.461, 19.825], ["Ti", 2.485, 4.153, 20.05], ["N", 3.545, 2.251, 23.143], ["N", 8.77, 4.313, 22.224], ["Ti", 5.49, 1.858, 24.183], ["Ti", 9.126, 6.489, 19.07], ["N", 10.059, 2.746, 17.095], ["Ti", 10.501, 7.64, 16.679], ["Ti", 5.525, 8.255, 23.277], ["Ti", 4.105, 4.741, 17.78], ["Ti", 10.78, 4.625, 17.303], ["N", 12.239, 6.26, 17.133], ["Ti", 4.579, 2.498, 21.202], ["Ti", 4.266, 1.269, 18.683], ["N", 8.571, 6.772, 21.131], ["Ti", 2.625, 1.374, 24.694], ["N", 7.189, 0.743, 16.228], ["N", 12.045, 4.876, 22.275], ["Ti", 13.817, 7.7, 17.236], ["Ti", 7.064, 7.677, 20.122], ["Ti", 6.178, 4.38, 25.134], ["N", 3.993, 4.877, 25.038], ["N", 4.571, 0.961, 25.683], ["N", 5.633, 4.484, 21.826], ["Ti", 11.917, 6.899, 19.111], ["Ti", 4.22, 6.031, 21.385], ["N", 13.117, 7.663, 23.85], ["N", 2.784, 3.413, 18.217], ["N", 10.183, 2.035, 23.696], ["N", 8.073, 5.333, 24.994], ["N", 7.642, 3.304, 18.794], ["Ti", 9.335, 0.479, 20.247], ["N", 12.397, 7.464, 20.904], ["Ti", 4.212, 4.133, 23.3], ["N", 0.985, 0.203, 25.354], ["Ti", 6.969, 6.905, 25.395], ["N", 10.419, 7.15, 23.195], ["Ti", 11.852, 5.989, 24.046], ["N", 9.229, 2.928, 26.306], ["Ti", 6.858, 1.567, 19.651], ["N", 5.799, 8.254, 18.627], ["N", 10.349, 8.133, 18.729], ["Ti", 1.573, 1.937, 18.513], ["N", 2.434, 2.467, 26.434], ["Ti", 8.973, 3.779, 24.332], ["N", 7.612, 7.765, 23.646], ["Ti", 9.392, 7.138, 24.989], ["Ti", 1.754, 2.914, 22.387], ["Ti", 9.02, 3.46, 20.347], ["N", 5.211, 2.81, 19.309], ["N", 5.545, 5.787, 16.754], ["N", 4.128, 5.4, 19.583], ["Ti", 10.123, 5.688, 21.811], ["Ti", 7.106, 7.461, 17.359], ["Ti", 7.114, 3.102, 22.301], ["Ti", 8.293, 2.111, 17.32], ["N", 8.982, 6.11, 17.078], ["Ti", 4.487, 6.749, 25.41], ["N", 3.513, 1.014, 20.489], ["N", 8.145, 0.519, 18.641]]}, "run_times": ["r²SCAN relaxation of a bulk crystal, in our DFT code (6 atoms): 27 s on 8 vCPUs (AMD EPYC).", "r²SCAN relaxation of the bulk crystals on their common plane lattice, in our DFT code (6 atoms): 36 s on 16 vCPUs (AMD EPYC).", "melting and quenching of the film with the learned potentials PET-MAD-XS and PET-MAD (192 atoms): 1,100 s on 16 vCPUs (Intel Xeon).", "r²SCAN relaxation of the stack, in our DFT code, 3 runs (192 atoms): 38 to 44 s each on one H200.", "r²SCAN single point, in our DFT code, 29 runs (48 to 192 atoms): 25 to 207 s each on one H200.", "search for the weakest rigid cut with the learned potentials PET-MAD-XS and PET-MAD, 3 runs (192 atoms): 146 to 171 s each on 16 vCPUs (AMD EPYC).", "r²SCAN single point, in our DFT code (36 atoms): 590 s on 16 vCPUs (AMD EPYC).", "r²SCAN relaxation of one of the parted halves, in our DFT code, 7 runs (60 to 132 atoms): 10 to 43 s each on one H200.", "PBEsol relaxation of a bulk crystal, in our DFT code (6 atoms): 28 s on 16 vCPUs (AMD EPYC).", "PBEsol single point, in our DFT code, 7 runs (60 to 192 atoms): 14 to 44 s each on one H200.", "RPBE relaxation of a bulk crystal, in our DFT code (6 atoms): 38 s on 16 vCPUs (AMD EPYC).", "RPBE single point, in our DFT code, 7 runs (60 to 192 atoms): 15 to 46 s each on one H200.", "r²SCAN transmission in our DFT code, 3 runs (324 atoms): 130 to 132 s each on one H200.", "PBEsol transmission in our DFT code (324 atoms): 121 s on one H200.", "LAK transmission in our DFT code (324 atoms): 150 s on one H200."]}